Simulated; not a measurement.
{"formula": "Ba2LaBiO6", "space_group": "Pn-3", "property": "elastic stiffness", "method": {"name": "r²SCAN, from the stresses under small strains with the atoms relaxed, at 0 K", "program": "dft", "known_error": "In our tests of r²SCAN on semiconductors and insulators without moments, the bulk modulus was typically 6% from the measured one (167 crystals), and the shear modulus 4%, mostly too high (57)."}, "notes": ["The values leave out spin–orbit coupling.", "The remaining notes are on the crystal's structure and ground state.", "The gap in r²SCAN is typically 20 to 30% too narrow, by our tests."], "caution": "Some of these results are doubtful; see the notes after them.", "structure": {"origin_choice": 2, "cell": {"a": 8.82}, "sites": [["Ba", "2a", 0.25, 0.25, 0.25], ["Ba", "6d", 0.25, 0.75, 0.75], ["La", "4b", 0, 0, 0], ["Bi", "4c", 0.5, 0.5, 0.5], ["O", "24h", 0.0253, 0.5291, 0.7643]], "relaxed_in": "r²SCAN", "starting_structure": "a calculated one from the Materials Project"}, "values": {"bulk_modulus_GPa": null, "shear_modulus_GPa": null, "young_modulus_GPa": null, "poisson_ratio": null, "elastically_stable": null, "elastic_constants_GPa": null, "density_g_per_cm3": 6.96}, "ground_state": {"method": "r²SCAN", "program": "dft", "energy_above_hull_meV_per_atom": 13, "magnetic_order": "none"}, "notes_on_the_results": {"notes": ["A strain of about 1% moves atoms by up to 0.68 Å, and that cell ends about 8 meV per atom below the relaxed crystal. So the crystal is unstable, or only a small barrier keeps it from a lower structure, and there are no reliable elastic constants. Atoms of the site O move furthest, one of them roughly along c, under the strain ε₂ = −1%, ε₅ = +1.5%.", "A linear fit to the stresses all the same gives, in GPa, C₁₁ = 155, C₁₂ = 76.0, C₄₄ = 34.7 (atoms relaxed under strains of about 1%). Hill's mean of those gives a bulk modulus of 102 GPa and a shear modulus of 36.6 GPa. These numbers may be far off, and don't count as results.", "That fit includes the lower structure's stress, so its numbers aren't this crystal's.", "The remaining notes are on the crystal's structure and ground state.", "The crystal lies 13 meV per atom above another structure of this formula, one from the Materials Project in space group C2/m."]}, "run_times": {"this_property": ["r²SCAN relaxation in a fixed cell for the elastic constants, 2 runs (40 atoms, 32 k-points): 58 s (7 steps) and 2.6 min (8 steps) on 16 vCPUs."]}}